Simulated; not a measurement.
{"formula": "Ag5Au4Zn2", "space_group": "P2/m", "property": "Bader charges", "method": {"name": "r²SCAN, with Bader's analysis of the density", "program": "our DFT code", "known_error": "In our tests on over 100 crystals, our DFT code's and VASP's mean charges of an element differed by 0.01 e in the median, and by about 0.3 e at most, in perchlorates, where our DFT code's match a calculation with all the electrons."}, "notes": ["Sites are numbered by element in the order of the structure's list, and are given only where an element's atoms differ by 0.05 e or more.", "A Bader charge is not an oxidation state: in a salt it's usually smaller, and in an alloy it also counts how the atoms share the space.", "Our own script averages the atoms' charges, and gives any maximum of the density on a bond between two like atoms of a non-metal or metalloid to those atoms.", "Electrons between the atoms, as in an electride, count as an atom's unless the density has a maximum there.", "The values leave out spin–orbit coupling."], "structure": {"cell": {"a": 7.267, "b": 2.899, "c": 8.973, "beta": 94.68}, "sites": [["Ag", "1a", 0, 0, 0], ["Ag", "2m", 0.0414, 0, 0.3243], ["Ag", "2m", 0.3318, 0, 0.8558], ["Au", "2n", 0.2637, 0.5, 0.5714], ["Au", "2n", 0.305, 0.5, 0.1314], ["Zn", "2m", 0.4228, 0, 0.3628]], "relaxed_in": "r²SCAN", "starting_structure": "a calculated one from the Alexandria database"}, "values": {"mean_charges_e": {"Ag": 0.14, "Au": -0.44, "Zn": 0.53}, "charges_of_unlike_sites_e": {"Au1": -0.47, "Au2": -0.4}, "mean_basin_volumes_Å3": {"Ag": 17.3, "Au": 19.8, "Zn": 11.3}}, "ground_state": {"method": "r²SCAN", "program": "our DFT code", "energy_above_hull_meV_per_atom": 30, "magnetic_order": "none"}, "run_times": {"this_property": ["Our DFT code, r²SCAN single point with Bader charges (11 atoms, 480 k-points): 19 s on 16 vCPUs (AMD EPYC)."]}}